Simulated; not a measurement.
{"material": "amorphous Ga₂O₃ on InAlAs₂", "family": "amorphous insulators on silicon, germanium and other cubic channels", "design": {"channel": "InAlAs2", "host": "Ga", "guest": null, "share": 0.2, "nitrogen": 0}, "what": "one periodic stack of amorphous Ga₂O₃ and InAlAs₂(001), with two interfaces", "formula": "Al24Ga68In24As40O114", "method": "A stack is periodic, with two abrupt interfaces on InAlAs₂(001), and has no native oxide, interlayer, hydrogen or fixed charge. Both of the channel's faces end in Al and In. The insulator has just enough extra anions to take the electrons of the faces' cut bonds. The channel is an unstrained, ordered cell of eight atoms, and not a random alloy. The insulator was melted and quenched between the faces by the learned potential PET-MAD, with every mass set to 25 u, under restraints that keep the channel whole, its back bonds free of anions, the anions apart and the film unpolarised. Then r²SCAN relaxed it for up to about eight steps at one k-point, with the channel's inner planes held, and lined up the two sides by the potentials at their atoms. The insulator's edges are medians over 6 cells of the glass alone, which PET-MAD quenched and r²SCAN relaxed. They are from PBE0 with 1/ε∞ of exact exchange, in one snapshot of PET-MAD's zero-point and 300 K vibrations. The channel's edges are HSE06's at r²SCAN's lattice, with the valence edge raised as spin–orbit coupling raises r²SCAN's. The code is our DFT code, but for the channel's lattice and spin–orbit shift and the glass's ε∞, which are VASP's.", "check_against_measurements": {"summary": "This method failed its check, against internal photoemission from one group on 12 channels and photoemission from seven groups on silicon. Between channels, a change in the insulator's conduction edge over the channel's valence edge was 0.68 eV off (root mean square), where 0.5 was allowed and predicting no change gives 0.70. A change of insulator was 0.69 eV off for electrons, against 0.64, and 0.87 for holes, against 0.92. Without silica, both were about twice as far off as predicting no change. Against internal photoemission, the conduction edges of insulators other than silica lay 0.5 eV too low on silicon, on average, and 0.5 eV too high on germanium. Barriers for holes were 0.7 eV too high on average, and Al₂O₃'s and HfO₂'s on silicon 0.9 to 2.3 eV too high. Nine of the alloy channels weren't compared, SiGe among them. The channel's gap, which the barrier for electrons subtracts, is unchecked, as are the density, the permittivity and the bonds.", "properties": {}}, "caveats": ["The potential feels no long-range field, and it sets where the ions near the interface end up, and so the interface's dipole. Melting eight pairs again in r²SCAN moved their mean barriers by up to 0.7 eV, and the standard errors leave that out.", "A stack has a gap if r²SCAN gives it over 0.3 eV at its one k-point. The others are averaged in, and the mean is unsound if they are the majority.", "By our own rule, a cell is partly crystallised if its cations' strongest Bragg peak is over half a perfect crystal's. Glassy ones have 0.15 to 0.4 of it, and some lie between.", "The hybrid's gaps of these glasses can miss those of real films by about 2 eV either way. Silica's is 9.9 eV against a measured 8.9 (Afanas'ev and Stesmans, 2000)."], "this_stack": {"electron_barrier_ev": -0.539, "hole_barrier_ev": 3.863, "r2scan_gap_at_one_k_point_ev": 0.685}, "mean_of_all_stacks": {"electron_barrier_ev": -0.553, "hole_barrier_ev": 3.878, "percent_with_a_gap": 100.0}, "partly_crystallised": false, "strongest_bragg_peak_of_the_cations": 0.153, "mean_atom_of_the_channel_faces": {"bonds_to_insulator_anions": 2.125, "bonds_to_insulator_cations": 0.438, "bonds_along_the_face": 0.0, "share_with_under_four_bonds": 0.125}, "largest_force_left_ev_angstrom": 1.164, "quench_ps": 14.7, "structure_from_learned_potential": {"lattice_angstrom": [[11.771, 0.0, 0.0], [0.0, 11.771, 0.0], [0.0, 0.0, 33.189]], "sites_fractional": [["Al", 0.0275, 0.0247, 0.4391], ["In", 0.2543, 0.2565, 0.4262], ["Al", 0.9805, 0.5148, 0.4614], ["In", 0.2574, 0.7457, 0.4379], ["Al", 0.4927, 0.9372, 0.4589], ["In", 0.7714, 0.2731, 0.4374], ["Al", 0.4944, 0.5172, 0.4462], ["In", 0.7382, 0.7382, 0.4479], ["As", 0.1046, 0.3933, 0.3977], ["As", 0.4062, 0.1175, 0.3997], ["As", 0.1146, 0.8731, 0.3987], ["As", 0.3908, 0.6248, 0.3936], ["As", 0.6074, 0.3809, 0.4013], ["As", 0.8854, 0.1243, 0.3973], ["As", 0.6122, 0.8721, 0.4021], ["As", 0.8954, 0.6325, 0.4043], ["Al", 0.0054, 0.2554, 0.3547], ["In", 0.2573, 0.0072, 0.3559], ["Al", 0.9991, 0.7509, 0.355], ["In", 0.2487, 0.4978, 0.3534], ["Al", 0.5011, 0.2503, 0.3552], ["In", 0.7464, 0.9989, 0.3557], ["Al", 0.5025, 0.7534, 0.3535], ["In", 0.7533, 0.504, 0.3578], ["As", 0.1142, 0.125, 0.3103], ["As", 0.3858, 0.375, 0.3103], ["As", 0.1142, 0.625, 0.3103], ["As", 0.3858, 0.875, 0.3103], ["As", 0.6142, 0.125, 0.3103], ["As", 0.8858, 0.375, 0.3103], ["As", 0.6142, 0.625, 0.3103], ["As", 0.8858, 0.875, 0.3103], ["Al", 0.0, 0.0, 0.266], ["In", 0.25, 0.25, 0.266], ["Al", 0.0, 0.5, 0.266], ["In", 0.25, 0.75, 0.266], ["Al", 0.5, 0.0, 0.266], ["In", 0.75, 0.25, 0.266], ["Al", 0.5, 0.5, 0.266], ["In", 0.75, 0.75, 0.266], ["As", 0.1142, 0.375, 0.2217], ["As", 0.3858, 0.125, 0.2217], ["As", 0.1142, 0.875, 0.2217], ["As", 0.3858, 0.625, 0.2217], ["As", 0.6142, 0.375, 0.2217], ["As", 0.8858, 0.125, 0.2217], ["As", 0.6142, 0.875, 0.2217], ["As", 0.8858, 0.625, 0.2217], ["Al", 0.0, 0.25, 0.1773], ["In", 0.25, 0.0, 0.1773], ["Al", 0.0, 0.75, 0.1773], ["In", 0.25, 0.5, 0.1773], ["Al", 0.5, 0.25, 0.1773], ["In", 0.75, 0.0, 0.1773], ["Al", 0.5, 0.75, 0.1773], ["In", 0.75, 0.5, 0.1773], ["As", 0.1142, 0.125, 0.133], ["As", 0.3858, 0.375, 0.133], ["As", 0.1142, 0.625, 0.133], ["As", 0.3858, 0.875, 0.133], ["As", 0.6142, 0.125, 0.133], ["As", 0.8858, 0.375, 0.133], ["As", 0.6142, 0.625, 0.133], ["As", 0.8858, 0.875, 0.133], ["Al", 0.0017, 0.9949, 0.0899], ["In", 0.2566, 0.2471, 0.0874], ["Al", 0.9953, 0.5068, 0.0875], ["In", 0.2561, 0.7504, 0.0877], ["Al", 0.5064, 0.9949, 0.086], ["In", 0.7468, 0.2562, 0.09], ["Al", 0.5116, 0.4947, 0.0882], ["In", 0.7539, 0.753, 0.0834], ["As", 0.1105, 0.3747, 0.0454], ["As", 0.3981, 0.1285, 0.0413], ["As", 0.1161, 0.8728, 0.0438], ["As", 0.4145, 0.6376, 0.0443], ["As", 0.6135, 0.3659, 0.0431], ["As", 0.8939, 0.131, 0.0516], ["As", 0.6093, 0.8695, 0.0385], ["As", 0.9076, 0.6356, 0.0363], ["Al", 0.0193, 0.2272, 0.0027], ["In", 0.2299, 0.0285, 0.0062], ["Al", 0.0638, 0.7463, 0.9862], ["In", 0.2502, 0.5213, 0.017], ["Al", 0.4982, 0.2097, 0.9798], ["In", 0.7419, 0.0249, 0.0095], ["Al", 0.5127, 0.6793, 0.9725], ["In", 0.7532, 0.5004, 0.0061], ["O", 0.4146, 0.3424, 0.6907], ["O", 0.6411, 0.1541, 0.9774], ["O", 0.4051, 0.5894, 0.9502], ["Ga", 0.3414, 0.062, 0.9101], ["O", 0.372, 0.0994, 0.5543], ["O", 0.6335, 0.5964, 0.9731], ["Ga", 0.1536, 0.0474, 0.7302], ["O", 0.9638, 0.1941, 0.6154], ["Ga", 0.2976, 0.8744, 0.597], ["Ga", 0.2717, 0.2701, 0.6918], ["Ga", 0.6861, 0.8627, 0.5329], ["O", 0.8688, 0.9042, 0.7471], ["Ga", 0.067, 0.2722, 0.7723], ["O", 0.6212, 0.8858, 0.7144], ["O", 0.0382, 0.5794, 0.5585], ["O", 0.7976, 0.8934, 0.4958], ["Ga", 0.7453, 0.2266, 0.8544], ["O", 0.174, 0.6447, 0.9779], ["Ga", 0.8997, 0.1104, 0.9356], ["O", 0.9084, 0.3801, 0.5532], ["O", 0.4274, 0.4516, 0.7803], ["Ga", 0.5054, 0.3789, 0.737], ["Ga", 0.866, 0.4998, 0.841], ["O", 0.1201, 0.1386, 0.4427], ["O", 0.5151, 0.2093, 0.6086], ["O", 0.5563, 0.8504, 0.5011], ["Ga", 0.2555, 0.4204, 0.6078], ["Ga", 0.2736, 0.4257, 0.7825], ["O", 0.2021, 0.9771, 0.8713], ["O", 0.0814, 0.4059, 0.6083], ["O", 0.0443, 0.3475, 0.8985], ["Ga", 0.6461, 0.1153, 0.6005], ["Ga", 0.622, 0.6001, 0.5263], ["O", 0.4299, 0.9646, 0.8733], ["O", 0.5986, 0.6084, 0.4702], ["O", 0.2284, 0.0531, 0.7793], ["Ga", 0.8802, 0.3473, 0.9192], ["O", 0.8528, 0.5033, 0.7866], ["Ga", 0.1301, 0.4557, 0.8713], ["O", 0.8173, 0.0853, 0.8347], ["Ga", 0.1923, 0.9498, 0.8184], ["O", 0.6968, 0.7108, 0.7684], ["Ga", 0.1095, 0.2119, 0.8829], ["O", 0.964, 0.9108, 0.6355], ["Ga", 0.4061, 0.1935, 0.5096], ["Ga", 0.8933, 0.6583, 0.5504], ["O", 0.8872, 0.3995, 0.458], ["O", 0.0052, 0.0973, 0.8934], ["Ga", 0.6507, 0.0309, 0.6891], ["O", 0.6198, 0.9875, 0.5649], ["Ga", 0.449, 0.6232, 0.6006], ["O", 0.6097, 0.5678, 0.8126], ["O", 0.0457, 0.1534, 0.7364], ["O", 0.6098, 0.0278, 0.8069], ["O", 0.4669, 0.1219, 0.936], ["Ga", 0.0665, 0.4184, 0.5446], ["O", 0.7549, 0.5469, 0.6848], ["O", 0.1057, 0.4779, 0.4885], ["O", 0.2562, 0.2791, 0.7548], ["O", 0.0305, 0.9477, 0.8144], ["O", 0.5712, 0.6597, 0.6303], ["O", 0.3333, 0.7264, 0.6184], ["Ga", 0.6327, 0.1569, 0.771], ["O", 0.2302, 0.5823, 0.7942], ["Ga", 0.2634, 0.6404, 0.9308], ["Ga", 0.1797, 0.8835, 0.9158], ["O", 0.465, 0.3458, 0.9643], ["O", 0.929, 0.2537, 0.9619], ["O", 0.0639, 0.2012, 0.8252], ["O", 0.5152, 0.066, 0.6687], ["O", 0.2223, 0.3706, 0.8334], ["Ga", 0.0088, 0.3128, 0.6471], ["O", 0.0971, 0.7083, 0.6312], ["O", 0.2706, 0.9752, 0.9477], ["Ga", 0.3695, 0.1413, 0.6071], ["O", 0.1189, 0.1411, 0.9825], ["Ga", 0.0455, 0.8275, 0.5987], ["Ga", 0.2617, 0.5089, 0.502], ["Ga", 0.9482, 0.9035, 0.6931], ["O", 0.6131, 0.8039, 0.8592], ["O", 0.7763, 0.7381, 0.9318], ["O", 0.3335, 0.001, 0.6282], ["O", 0.7336, 0.0506, 0.64], ["O", 0.4133, 0.4677, 0.6094], ["Ga", 0.5054, 0.5325, 0.8507], ["Ga", 0.0329, 0.5657, 0.6138], ["Ga", 0.9704, 0.078, 0.8378], ["O", 0.2797, 0.6678, 0.4966], ["O", 0.7542, 0.2716, 0.4994], ["O", 0.0978, 0.9029, 0.7175], ["Ga", 0.7186, 0.9568, 0.8416], ["O", 0.2309, 0.4377, 0.5521], ["O", 0.2997, 0.2711, 0.629], ["Ga", 0.9036, 0.2187, 0.562], ["O", 0.5881, 0.5352, 0.899], ["O", 0.5, 0.3028, 0.5238], ["Ga", 0.235, 0.6782, 0.6577], ["Ga", 0.6361, 0.1201, 0.9227], ["O", 0.1615, 0.9007, 0.5766], ["O", 0.0256, 0.7192, 0.7738], ["O", 0.7876, 0.613, 0.8645], ["O", 0.8136, 0.4727, 0.9427], ["O", 0.3525, 0.8522, 0.6988], ["Ga", 0.8854, 0.1734, 0.7197], ["O", 0.9901, 0.5319, 0.6707], ["O", 0.052, 0.2404, 0.535], ["O", 0.1871, 0.6556, 0.7113], ["Ga", 0.9338, 0.8417, 0.7922], ["Ga", 0.5657, 0.6189, 0.7624], ["Ga", 0.5067, 0.0776, 0.8454], ["Ga", 0.479, 0.3434, 0.6379], ["Ga", 0.0666, 0.5722, 0.7894], ["O", 0.4162, 0.6701, 0.8501], ["O", 0.8751, 0.3012, 0.6804], ["Ga", 0.6442, 0.3029, 0.538], ["O", 0.6785, 0.9817, 0.8969], ["O", 0.4992, 0.2252, 0.7551], ["O", 0.1028, 0.4447, 0.7563], ["O", 0.2633, 0.2005, 0.8939], ["Ga", 0.8661, 0.6345, 0.6633], ["O", 0.2284, 0.5191, 0.654], ["O", 0.3979, 0.8606, 0.5552], ["O", 0.7316, 0.2284, 0.5768], ["O", 0.9152, 0.0561, 0.6847], ["Ga", 0.448, 0.8026, 0.8845], ["O", 0.6838, 0.4612, 0.5364], ["Ga", 0.3352, 0.6949, 0.8036], ["Ga", 0.7825, 0.3719, 0.7735], ["O", 0.2295, 0.5164, 0.9036], ["O", 0.4379, 0.0133, 0.7476], ["Ga", 0.3637, 0.1443, 0.7691], ["O", 0.2396, 0.8175, 0.7907], ["O", 0.4856, 0.0607, 0.4896], ["Ga", 0.7497, 0.8099, 0.7311], ["O", 0.7261, 0.7106, 0.5429], ["O", 0.2672, 0.1108, 0.698], ["Ga", 0.4785, 0.9862, 0.54], ["Ga", 0.3811, 0.0017, 0.6835], ["Ga", 0.6037, 0.559, 0.6676], ["O", 0.596, 0.1832, 0.8722], ["O", 0.8373, 0.9925, 0.9591], ["O", 0.6751, 0.3658, 0.7322], ["O", 0.8809, 0.6278, 0.6087], ["O", 0.9494, 0.8089, 0.5543], ["Ga", 0.7272, 0.5936, 0.9207], ["O", 0.8807, 0.5801, 0.4998], ["O", 0.8108, 0.834, 0.8264], ["O", 0.5314, 0.5414, 0.7167], ["Ga", 0.7053, 0.7024, 0.8283], ["O", 0.3704, 0.8546, 0.4669], ["O", 0.2662, 0.2254, 0.4906], ["O", 0.4547, 0.7323, 0.7682], ["Ga", 0.7469, 0.3866, 0.683], ["O", 0.7843, 0.2007, 0.9098], ["O", 0.7265, 0.1195, 0.7281], ["O", 0.9032, 0.2765, 0.7633], ["O", 0.2927, 0.774, 0.9043], ["O", 0.4352, 0.4071, 0.8746], ["Ga", 0.4669, 0.8639, 0.7373], ["O", 0.4782, 0.6396, 0.5453], ["O", 0.6209, 0.4046, 0.6496], ["O", 0.8334, 0.362, 0.8639], ["Ga", 0.6732, 0.8348, 0.9162], ["Ga", 0.4056, 0.7565, 0.513], ["O", 0.064, 0.817, 0.9409], ["O", 0.5252, 0.7908, 0.935], ["Ga", 0.8947, 0.0525, 0.6266], ["Ga", 0.3439, 0.2921, 0.8575], ["O", 0.6942, 0.2718, 0.8039], ["O", 0.3774, 0.4584, 0.4701], ["O", 0.1253, 0.3325, 0.6858], ["Ga", 0.1563, 0.7765, 0.7439], ["O", 0.3928, 0.171, 0.8254], ["O", 0.0235, 0.0127, 0.4925], ["Ga", 0.1226, 0.1567, 0.4983], ["Ga", 0.9209, 0.9448, 0.5268], ["O", 0.0242, 0.5339, 0.8409], ["Ga", 0.4781, 0.4564, 0.9293], ["Ga", 0.1225, 0.4937, 0.6982], ["O", 0.8851, 0.0529, 0.5657], ["Ga", 0.8219, 0.4243, 0.5097], ["O", 0.8516, 0.77, 0.6895]]}, "structure_after_r2scan": {"lattice_angstrom": [[11.771, 0.0, 0.0], [0.0, 11.771, 0.0], [0.0, 0.0, 33.189]], "sites_fractional": [["Al", 0.0172, 0.0177, 0.441], ["In", 0.2447, 0.2502, 0.4285], ["Al", 0.9672, 0.5043, 0.4615], ["In", 0.2449, 0.7369, 0.4377], ["Al", 0.4779, 0.9288, 0.4595], ["In", 0.7609, 0.2638, 0.4371], ["Al", 0.4779, 0.5053, 0.4464], ["In", 0.7118, 0.7072, 0.4411], ["As", 0.0992, 0.3874, 0.3989], ["As", 0.3984, 0.1148, 0.4011], ["As", 0.1057, 0.8679, 0.3999], ["As", 0.3822, 0.6194, 0.3942], ["As", 0.599, 0.3749, 0.4017], ["As", 0.8793, 0.1187, 0.3979], ["As", 0.6021, 0.8666, 0.403], ["As", 0.888, 0.624, 0.4039], ["Al", 0.001, 0.2507, 0.3549], ["In", 0.2518, 0.0017, 0.3563], ["Al", 0.9942, 0.7468, 0.3544], ["In", 0.2422, 0.4911, 0.3531], ["Al", 0.4948, 0.2452, 0.3548], ["In", 0.7417, 0.9932, 0.3556], ["Al", 0.4957, 0.748, 0.3535], ["In", 0.7466, 0.496, 0.3568], ["As", 0.1142, 0.125, 0.3103], ["As", 0.3858, 0.375, 0.3103], ["As", 0.1142, 0.625, 0.3103], ["As", 0.3858, 0.875, 0.3103], ["As", 0.6142, 0.125, 0.3103], ["As", 0.8858, 0.375, 0.3103], ["As", 0.6142, 0.625, 0.3103], ["As", 0.8858, 0.875, 0.3103], ["Al", 0.0, 0.0, 0.266], ["In", 0.25, 0.25, 0.266], ["Al", 0.0, 0.5, 0.266], ["In", 0.25, 0.75, 0.266], ["Al", 0.5, 0.0, 0.266], ["In", 0.75, 0.25, 0.266], ["Al", 0.5, 0.5, 0.266], ["In", 0.75, 0.75, 0.266], ["As", 0.1142, 0.375, 0.2217], ["As", 0.3858, 0.125, 0.2217], ["As", 0.1142, 0.875, 0.2217], ["As", 0.3858, 0.625, 0.2217], ["As", 0.6142, 0.375, 0.2217], ["As", 0.8858, 0.125, 0.2217], ["As", 0.6142, 0.875, 0.2217], ["As", 0.8858, 0.625, 0.2217], ["Al", 0.0, 0.25, 0.1773], ["In", 0.25, 0.0, 0.1773], ["Al", 0.0, 0.75, 0.1773], ["In", 0.25, 0.5, 0.1773], ["Al", 0.5, 0.25, 0.1773], ["In", 0.75, 0.0, 0.1773], ["Al", 0.5, 0.75, 0.1773], ["In", 0.75, 0.5, 0.1773], ["As", 0.1142, 0.125, 0.133], ["As", 0.3858, 0.375, 0.133], ["As", 0.1142, 0.625, 0.133], ["As", 0.3858, 0.875, 0.133], ["As", 0.6142, 0.125, 0.133], ["As", 0.8858, 0.375, 0.133], ["As", 0.6142, 0.625, 0.133], ["As", 0.8858, 0.875, 0.133], ["Al", 0.9999, 0.9958, 0.0899], ["In", 0.2536, 0.2485, 0.088], ["Al", 0.9954, 0.5049, 0.0872], ["In", 0.251, 0.7555, 0.0876], ["Al", 0.5032, 0.9941, 0.0865], ["In", 0.7466, 0.2563, 0.0901], ["Al", 0.5118, 0.4934, 0.0882], ["In", 0.7508, 0.7541, 0.0844], ["As", 0.1064, 0.3694, 0.0439], ["As", 0.3885, 0.1244, 0.0416], ["As", 0.1089, 0.8736, 0.0425], ["As", 0.4099, 0.6389, 0.0458], ["As", 0.6063, 0.358, 0.043], ["As", 0.8898, 0.1272, 0.0505], ["As", 0.5985, 0.8617, 0.04], ["As", 0.9011, 0.6338, 0.0369], ["Al", 0.0131, 0.2227, 0.0009], ["In", 0.2177, 0.0329, 0.0036], ["Al", 0.052, 0.7367, 0.9883], ["In", 0.2528, 0.5128, 0.0175], ["Al", 0.4851, 0.1943, 0.9795], ["In", 0.7297, 0.0171, 0.0121], ["Al", 0.497, 0.6647, 0.9755], ["In", 0.7453, 0.4959, 0.0083], ["O", 0.3919, 0.3276, 0.6948], ["O", 0.6252, 0.1344, 0.9762], ["O", 0.3885, 0.5742, 0.9528], ["Ga", 0.3299, 0.0461, 0.908], ["O", 0.3491, 0.0855, 0.5541], ["O", 0.6179, 0.5813, 0.9748], ["Ga", 0.1418, 0.0227, 0.729], ["O", 0.9443, 0.1816, 0.6183], ["Ga", 0.2845, 0.8602, 0.5999], ["Ga", 0.2497, 0.2559, 0.6959], ["Ga", 0.672, 0.8558, 0.5328], ["O", 0.8534, 0.8922, 0.7499], ["Ga", 0.0632, 0.2316, 0.7776], ["O", 0.6033, 0.8871, 0.721], ["O", 0.0155, 0.5649, 0.5597], ["O", 0.7829, 0.901, 0.4994], ["Ga", 0.7317, 0.2129, 0.8562], ["O", 0.1647, 0.6373, 0.981], ["Ga", 0.8737, 0.0977, 0.9388], ["O", 0.8903, 0.3667, 0.554], ["O", 0.4, 0.439, 0.7814], ["Ga", 0.4848, 0.366, 0.7408], ["Ga", 0.8519, 0.4885, 0.845], ["O", 0.1103, 0.1312, 0.4448], ["O", 0.4976, 0.1877, 0.6148], ["O", 0.5381, 0.8418, 0.5034], ["Ga", 0.2364, 0.4069, 0.609], ["Ga", 0.2454, 0.4226, 0.7846], ["O", 0.1904, 0.9647, 0.8724], ["O", 0.0612, 0.3931, 0.6099], ["O", 0.0263, 0.3345, 0.903], ["Ga", 0.6295, 0.1033, 0.5999], ["Ga", 0.6079, 0.5915, 0.5276], ["O", 0.4205, 0.9457, 0.8743], ["O", 0.5813, 0.5966, 0.4715], ["O", 0.2061, 0.0434, 0.7794], ["Ga", 0.8609, 0.335, 0.9216], ["O", 0.8556, 0.4917, 0.789], ["Ga", 0.112, 0.4396, 0.8739], ["O", 0.8181, 0.0786, 0.8393], ["Ga", 0.1792, 0.9385, 0.8194], ["O", 0.6772, 0.7, 0.771], ["Ga", 0.0967, 0.1958, 0.9023], ["O", 0.9345, 0.8916, 0.6375], ["Ga", 0.3912, 0.1818, 0.5105], ["Ga", 0.8769, 0.6503, 0.5502], ["O", 0.876, 0.3878, 0.4591], ["O", 0.9917, 0.0805, 0.9006], ["Ga", 0.6391, 0.0273, 0.6926], ["O", 0.5982, 0.9749, 0.5669], ["Ga", 0.4331, 0.6081, 0.6024], ["O", 0.5898, 0.553, 0.8138], ["O", 0.0307, 0.1256, 0.738], ["O", 0.6207, 0.0154, 0.8061], ["O", 0.4522, 0.1094, 0.9349], ["Ga", 0.0488, 0.406, 0.5452], ["O", 0.7358, 0.5309, 0.6854], ["O", 0.0899, 0.4664, 0.4904], ["O", 0.2302, 0.2636, 0.759], ["O", 0.0168, 0.933, 0.8182], ["O", 0.5522, 0.6439, 0.6336], ["O", 0.3191, 0.714, 0.6223], ["Ga", 0.6245, 0.1508, 0.7738], ["O", 0.2039, 0.5768, 0.7962], ["Ga", 0.2465, 0.6261, 0.9328], ["Ga", 0.1663, 0.8702, 0.9176], ["O", 0.4497, 0.3315, 0.9659], ["O", 0.9082, 0.2412, 0.9639], ["O", 0.0597, 0.1847, 0.831], ["O", 0.4968, 0.0789, 0.6898], ["O", 0.2048, 0.3628, 0.8355], ["Ga", 0.9909, 0.3, 0.6491], ["O", 0.0786, 0.6911, 0.6299], ["O", 0.2584, 0.9648, 0.9475], ["Ga", 0.351, 0.1316, 0.6056], ["O", 0.1151, 0.1524, 0.9731], ["Ga", 0.0263, 0.8169, 0.6015], ["Ga", 0.2464, 0.4953, 0.5028], ["Ga", 0.9275, 0.8886, 0.6953], ["O", 0.5897, 0.7794, 0.8628], ["O", 0.76, 0.7233, 0.9331], ["O", 0.3475, 0.9853, 0.6276], ["O", 0.7097, 0.0398, 0.6419], ["O", 0.3948, 0.4543, 0.6122], ["Ga", 0.4874, 0.5186, 0.8529], ["Ga", 0.0071, 0.5507, 0.6145], ["Ga", 0.97, 0.0648, 0.8449], ["O", 0.2664, 0.6541, 0.4969], ["O", 0.7352, 0.2643, 0.4991], ["O", 0.0795, 0.8815, 0.7179], ["Ga", 0.7191, 0.9557, 0.8444], ["O", 0.2125, 0.4292, 0.5539], ["O", 0.2846, 0.259, 0.6297], ["Ga", 0.8894, 0.2071, 0.5646], ["O", 0.5712, 0.5213, 0.9007], ["O", 0.4818, 0.2852, 0.5317], ["Ga", 0.2114, 0.6587, 0.6572], ["Ga", 0.6128, 0.1014, 0.9208], ["O", 0.1446, 0.9066, 0.5912], ["O", 0.0012, 0.7048, 0.776], ["O", 0.7682, 0.6004, 0.8654], ["O", 0.7999, 0.463, 0.9442], ["O", 0.3418, 0.8732, 0.7116], ["Ga", 0.8761, 0.1609, 0.7218], ["O", 0.9697, 0.522, 0.6722], ["O", 0.0383, 0.2289, 0.5377], ["O", 0.1688, 0.6459, 0.7112], ["Ga", 0.9172, 0.8309, 0.7957], ["Ga", 0.5441, 0.6105, 0.7649], ["Ga", 0.4876, 0.0449, 0.8373], ["Ga", 0.4559, 0.326, 0.6413], ["Ga", 0.0288, 0.5525, 0.7903], ["O", 0.3951, 0.6521, 0.8518], ["O", 0.8587, 0.2895, 0.6831], ["Ga", 0.6295, 0.2939, 0.5385], ["O", 0.6714, 0.9629, 0.8985], ["O", 0.4821, 0.2125, 0.7614], ["O", 0.0896, 0.4414, 0.7557], ["O", 0.2506, 0.1902, 0.8993], ["Ga", 0.8434, 0.6242, 0.6647], ["O", 0.2097, 0.5016, 0.6561], ["O", 0.3708, 0.848, 0.5548], ["O", 0.7151, 0.2168, 0.5775], ["O", 0.8938, 0.0411, 0.6862], ["Ga", 0.4316, 0.7846, 0.8864], ["O", 0.6685, 0.452, 0.5374], ["Ga", 0.3141, 0.6819, 0.8059], ["Ga", 0.7812, 0.3598, 0.7746], ["O", 0.2087, 0.4994, 0.9078], ["O", 0.4188, 0.9907, 0.7847], ["Ga", 0.3419, 0.1372, 0.7772], ["O", 0.2182, 0.8044, 0.7925], ["O", 0.4699, 0.0505, 0.4912], ["Ga", 0.7297, 0.803, 0.7352], ["O", 0.712, 0.7029, 0.5435], ["O", 0.2502, 0.0969, 0.6978], ["Ga", 0.4584, 0.9714, 0.5408], ["Ga", 0.3711, 0.9976, 0.682], ["Ga", 0.5832, 0.5418, 0.6705], ["O", 0.584, 0.1525, 0.8679], ["O", 0.8256, 0.9748, 0.9626], ["O", 0.6627, 0.3564, 0.7364], ["O", 0.859, 0.619, 0.61], ["O", 0.9418, 0.7986, 0.5546], ["Ga", 0.7089, 0.58, 0.9229], ["O", 0.8646, 0.569, 0.5002], ["O", 0.7932, 0.8221, 0.8292], ["O", 0.5135, 0.5269, 0.7201], ["Ga", 0.6849, 0.6907, 0.8306], ["O", 0.3569, 0.8443, 0.4676], ["O", 0.2518, 0.2217, 0.4934], ["O", 0.4359, 0.7252, 0.7715], ["Ga", 0.7278, 0.371, 0.6858], ["O", 0.7636, 0.1897, 0.9118], ["O", 0.7174, 0.1172, 0.7303], ["O", 0.9023, 0.2642, 0.7653], ["O", 0.2769, 0.7588, 0.9057], ["O", 0.4176, 0.3942, 0.877], ["Ga", 0.4539, 0.8737, 0.7498], ["O", 0.4645, 0.6304, 0.5476], ["O", 0.5973, 0.386, 0.6543], ["O", 0.8169, 0.3509, 0.8663], ["Ga", 0.6542, 0.8168, 0.917], ["Ga", 0.39, 0.7442, 0.5132], ["O", 0.0497, 0.8039, 0.9419], ["O", 0.5076, 0.7753, 0.9376], ["Ga", 0.8742, 0.0383, 0.6286], ["Ga", 0.3221, 0.2817, 0.8611], ["O", 0.6906, 0.2636, 0.8054], ["O", 0.3645, 0.4437, 0.4718], ["O", 0.1063, 0.3178, 0.6875], ["Ga", 0.133, 0.7559, 0.7474], ["O", 0.3712, 0.159, 0.8318], ["O", 0.0139, 0.0051, 0.495], ["Ga", 0.1107, 0.1481, 0.5002], ["Ga", 0.9082, 0.9383, 0.5288], ["O", 0.008, 0.5228, 0.8448], ["Ga", 0.4618, 0.4428, 0.9313], ["Ga", 0.1019, 0.4814, 0.6999], ["O", 0.8699, 0.0421, 0.5689], ["Ga", 0.8066, 0.4141, 0.5099], ["O", 0.8263, 0.7571, 0.6927]]}, "definitions": "The barrier for holes is the channel's valence edge less the insulator's, and that for electrons is the insulator's conduction edge less the channel's. By our own rule, the glass's valence edge passes over one filled level for every 20 anions, which in oxides usually puts it 0.2 to 0.7 eV under the highest, and with nitrogen can put it further. Its conduction edge passes over up to as many empty levels that are spread over fewer than ten atoms.", "run_times": ["r²SCAN and HSE06 on the channel's crystal in our DFT code (8 atoms): 322 s on 16 vCPUs (Intel Xeon).", "melt, quench and vibrations of the glass with PET-MAD, 6 runs (125 atoms): 2,142 to 2,286 s each on 4 vCPUs (AMD EPYC).", "r²SCAN relaxation of the glass in our DFT code, 6 runs (125 atoms): 135 to 645 s each on 16 vCPUs (AMD EPYC, Intel Xeon).", "levels of the glass in our DFT code, once with HSE06 and twice with dielectric-dependent PBE0, 6 runs (125 atoms): 434 to 827 s each on 16 vCPUs (AMD EPYC).", "melt and quench of the insulator on the channel with PET-MAD, 10 runs (270 atoms): 627 to 1,713 s each on 16 vCPUs (AMD EPYC, Intel Xeon).", "r²SCAN relaxation of the stack in our DFT code, 10 runs (270 atoms): 322 to 541 s each on 16 vCPUs (AMD EPYC, Intel Xeon)."]}